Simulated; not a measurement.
{"formula": "Li4Sm3Ge4", "space_group": "Immm", "property": "shifts of the vibrations at Γ with pressure", "method": {"name": "harmonic modes at Γ, from force constants by perturbation theory in r²SCAN, in cells with 2% less and more volume, with the shape and atoms relaxed", "program": "Our DFT code, with our own scripts for the modes and their slopes", "known_error": "In our only test on a metal, Sb, the slope was nearly twice the measured one, while in 14 insulators without moments, half of 62 measured slopes, all under 10 cm⁻¹ per GPa, were met within 0.4."}, "notes": ["A Grüneisen parameter is −d ln ν/d ln V, and a slope is that times the frequency over the bulk modulus, both at zero pressure and 0 K.", "In our tests, two codes' Grüneisen parameters differed by up to 0.15 for lines above 170 cm⁻¹, and mostly by up to 0.4 for those from 90 to 150, and none under 90 was compared. For a line near 90 cm⁻¹ that pressure softens fast, they were −5.9 and −4.4.", "In our tests on 20 non-magnetic metals in r²SCAN, 1.5 times the k-points along each axis changed the highest line's Grüneisen parameter by 3% or less in 18, and by 10 and 14% in the other two.", "The k-points can move a metal's low modes far: in our tests a denser mesh raised one by half in one metal, and made a large imaginary one real in another.", "Our tests of these vibrations against measurement had no crystal with a partly filled 4f shell in the core.", "The remaining notes are on the crystal's structure and ground state.", "Sm is calculated as trivalent, with its 4f electrons held in the core, so their moment and levels are left out. Its PAW file is pslibrary's, regenerated with an added f projector that was set by agreement with VASP."], "caution": "Some of these results are doubtful; see the notes after them.", "structure": {"cell": {"a": 4.373, "b": 6.771, "c": 14.551}, "sites": [["Li", "8l", 0, 0.3094, 0.3282], ["Sm", "2a", 0, 0, 0], ["Sm", "4j", 0.5, 0, 0.3692], ["Ge", "4h", 0, 0.1857, 0.5], ["Ge", "4i", 0, 0, 0.2134]], "relaxed_in": "r²SCAN", "starting_structure": "a measured one from the Crystallography Open Database"}, "values": {"highest_mode_slope_cm-1_per_GPa": 8.0, "highest_mode_gruneisen_parameter": 1.1, "least_gruneisen_parameter_of_modes_from_50_cm-1": 1.0, "modes": [{"frequency_cm-1": 69, "symmetry": "B3g", "allowed_in": "Raman", "gruneisen_parameter": 1.9, "slope_cm-1_per_GPa": 2.1, "kinetic_energy_and_motion": "Sm 69%, Ge 28%; stretches Sm–Ge"}, {"frequency_cm-1": 92, "symmetry": "B2u", "allowed_in": "infrared", "gruneisen_parameter": 1.0, "slope_cm-1_per_GPa": 1.5, "kinetic_energy_and_motion": "Ge 82%; stretches Sm–Ge"}, {"frequency_cm-1": 94, "symmetry": "B2g", "allowed_in": "Raman", "gruneisen_parameter": 2.2, "slope_cm-1_per_GPa": 3.2, "kinetic_energy_and_motion": "Sm 94%; stretches Sm–Ge"}, {"frequency_cm-1": 95, "symmetry": "B3u", "allowed_in": "infrared", "gruneisen_parameter": 1.5, "slope_cm-1_per_GPa": 2.4, "kinetic_energy_and_motion": "Sm 88%"}, {"frequency_cm-1": 105, "symmetry": "B1u", "allowed_in": "infrared", "gruneisen_parameter": 1.5, "slope_cm-1_per_GPa": 2.5, "kinetic_energy_and_motion": "Sm 97%"}, {"frequency_cm-1": 105, "symmetry": "B2u", "allowed_in": "infrared", "gruneisen_parameter": 1.3, "slope_cm-1_per_GPa": 2.2, "kinetic_energy_and_motion": "Sm 70%, Ge 30%; stretches Sm–Ge"}, {"frequency_cm-1": 111, "symmetry": "Ag", "allowed_in": "Raman", "gruneisen_parameter": 1.2, "slope_cm-1_per_GPa": 2.1, "kinetic_energy_and_motion": "Sm 91%"}, {"frequency_cm-1": 114, "symmetry": "B3g", "allowed_in": "Raman", "gruneisen_parameter": 1.2, "slope_cm-1_per_GPa": 2.3, "kinetic_energy_and_motion": "Ge 69%, Sm 28%; turns Ge₂ groups"}, {"frequency_cm-1": 126, "symmetry": "B2g", "allowed_in": "Raman", "gruneisen_parameter": 1.0, "slope_cm-1_per_GPa": 2.0, "kinetic_energy_and_motion": "Ge 90%"}, {"frequency_cm-1": 127, "symmetry": "B1g", "allowed_in": "Raman", "gruneisen_parameter": 1.8, "slope_cm-1_per_GPa": 3.6, "kinetic_energy_and_motion": "Ge 100%; turns Ge₂ groups"}, {"frequency_cm-1": 127, "symmetry": "B3u", "allowed_in": "infrared", "gruneisen_parameter": 1.7, "slope_cm-1_per_GPa": 3.4, "kinetic_energy_and_motion": "Ge 81%, Sm 16%; stretches Sm–Ge"}, {"frequency_cm-1": 137, "symmetry": "B1u", "allowed_in": "infrared", "gruneisen_parameter": 2.0, "slope_cm-1_per_GPa": 4.4, "kinetic_energy_and_motion": "Ge 58%, Sm 40%; stretches Sm–Ge"}, {"frequency_cm-1": 138, "symmetry": "B3g", "allowed_in": "Raman", "gruneisen_parameter": 1.0, "slope_cm-1_per_GPa": 2.1, "kinetic_energy_and_motion": "Ge 98%"}, {"frequency_cm-1": 141, "symmetry": "B2u", "allowed_in": "infrared", "gruneisen_parameter": 2.2, "slope_cm-1_per_GPa": 4.9, "kinetic_energy_and_motion": "Sm 56%, Ge 44%; stretches Sm–Ge"}, {"frequency_cm-1": 142, "symmetry": "Ag", "allowed_in": "Raman", "gruneisen_parameter": 1.6, "slope_cm-1_per_GPa": 3.6, "kinetic_energy_and_motion": "Ge 91%; stretches Sm–Ge"}, {"frequency_cm-1": 144, "symmetry": "B3u", "allowed_in": "infrared", "gruneisen_parameter": 2.1, "slope_cm-1_per_GPa": 4.8, "kinetic_energy_and_motion": "Ge 63%, Sm 37%; stretches Sm–Ge"}, {"frequency_cm-1": 156, "symmetry": "B1u", "allowed_in": "infrared", "gruneisen_parameter": 1.3, "slope_cm-1_per_GPa": 3.2, "kinetic_energy_and_motion": "Ge 97%; stretches Sm–Ge"}, {"frequency_cm-1": 227, "symmetry": "Ag", "allowed_in": "Raman", "gruneisen_parameter": 1.3, "slope_cm-1_per_GPa": 4.7, "kinetic_energy_and_motion": "Ge 99%; stretches Ge–Ge"}, {"frequency_cm-1": 296, "symmetry": "B2u", "allowed_in": "infrared", "gruneisen_parameter": 1.26, "slope_cm-1_per_GPa": 6.0, "kinetic_energy_and_motion": "Li 94%"}, {"frequency_cm-1": 299, "symmetry": "B3g", "allowed_in": "Raman", "gruneisen_parameter": 1.18, "slope_cm-1_per_GPa": 5.6, "kinetic_energy_and_motion": "Li 96%"}, {"frequency_cm-1": 356, "symmetry": "B1u", "allowed_in": "infrared", "gruneisen_parameter": 1.32, "slope_cm-1_per_GPa": 7.5, "kinetic_energy_and_motion": "Li 96%"}, {"frequency_cm-1": 357, "symmetry": "Ag", "allowed_in": "Raman", "gruneisen_parameter": 1.31, "slope_cm-1_per_GPa": 7.5, "kinetic_energy_and_motion": "Li 98%"}, {"frequency_cm-1": 378, "symmetry": "B1g", "allowed_in": "Raman", "gruneisen_parameter": 1.19, "slope_cm-1_per_GPa": 7.2, "kinetic_energy_and_motion": "Li 100%"}, {"frequency_cm-1": 381, "symmetry": "Au", "allowed_in": "neither Raman nor infrared", "gruneisen_parameter": 1.2, "slope_cm-1_per_GPa": 7.3, "kinetic_energy_and_motion": "Li 100%"}, {"frequency_cm-1": 399, "symmetry": "B3u", "allowed_in": "infrared", "gruneisen_parameter": 1.19, "slope_cm-1_per_GPa": 7.6, "kinetic_energy_and_motion": "Li 93%"}, {"frequency_cm-1": 403, "symmetry": "B2u", "allowed_in": "infrared", "gruneisen_parameter": 1.18, "slope_cm-1_per_GPa": 7.6, "kinetic_energy_and_motion": "Li 97%"}, {"frequency_cm-1": 414, "symmetry": "B3g", "allowed_in": "Raman", "gruneisen_parameter": 1.2, "slope_cm-1_per_GPa": 7.9, "kinetic_energy_and_motion": "Li 98%"}, {"frequency_cm-1": 414, "symmetry": "B2g", "allowed_in": "Raman", "gruneisen_parameter": 1.18, "slope_cm-1_per_GPa": 7.8, "kinetic_energy_and_motion": "Li 94%"}, {"frequency_cm-1": 457, "symmetry": "Ag", "allowed_in": "Raman", "gruneisen_parameter": 1.11, "slope_cm-1_per_GPa": 8.1, "kinetic_energy_and_motion": "Li 99%"}, {"frequency_cm-1": 458, "symmetry": "B1u", "allowed_in": "infrared", "gruneisen_parameter": 1.1, "slope_cm-1_per_GPa": 8.0, "kinetic_energy_and_motion": "Li 99%"}], "bulk_modulus_GPa": 63, "percent_change_of_axes_for_1_percent_of_volume": {"a": 0.26, "b": 0.44, "c": 0.31}}, "ground_state": {"method": "r²SCAN", "program": "our DFT code", "energy_above_hull_meV_per_atom": 0, "magnetic_order_without_4f_moments": "none"}, "notes_on_the_results": {"notes": ["If it's really a metal, free electrons largely hide the infrared lines.", "A separate calculation of its harmonic spectrum, by frozen waves, found no imaginary mode at its own wavevectors."]}, "run_times": {"this_property": ["Our DFT code, r²SCAN relaxation in a fixed cell, 6 runs (11 atoms, 432 k-points): from 11 s (1 step) to 35 s (3 steps) on 16 vCPUs (Intel Xeon), summing to 2.2 min.", "Our DFT code, r²SCAN DFPT Γ-point phonons with their ground state, 3 runs (11 atoms, 432 k-points): 7.8 to 23 min each on 16 vCPUs, summing to 52 min.", "Together these used 15 vCPU-hours."]}}